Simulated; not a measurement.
{"formula": "Rb2K2Hg2O", "space_group": "C2/m", "property": "orbital make-up of the electronic states", "method": {"name": "r²SCAN, with Löwdin's projections of the states", "program": "our DFT code", "known_error": "In our tests on 61 crystals, our DFT code and VASP agreed within 0.05 eV on a centre and 1 point on a share nine times in ten, but another choice of orbitals often changes a share by 10 to 60% of itself, and typically moves a centre by 0.1 eV, or by 0.3 for an early metal's d and 0.7 for a metal's p."}, "notes": ["Our DFT code projects the states on free atoms' orbitals, made orthogonal by Löwdin's method, and our own script averages over energy, so counts and shares are approximate.", "A shell's centre is the mean energy of the middle 80% of its filled states, over all its element's atoms, and its marks are the means around their 10% and 90% points. Its count includes its share of the bonds, so a formally empty shell has one too.", "What a shell has below the lowest energy that is counted, as in the 2s bands of N, O and F, is left out, so its count can be short.", "Energies are from the Fermi level, and states are counted down to −12 eV, or −17 for Rb 4p, K 3p and Hg 5d. A shell may have gaps between its marks, so its centre is a mean and needn't be a level. Weight in a distant band can pull a mark far out, and the centre too.", "Densities of states are of both spins, and are converged to about 5%, except beside narrow peaks and in dips. Those at the Fermi level are averaged over about 0.1 eV, so beside a steep edge they take in its tail.", "The empty d shells of Rb and K aren't projected on, though those of Ca, Sr and Ba are. So the other atoms' figures take in part of that weight, and can read up to about a fifth higher than they would beside one of those three.", "These states are calculated without spin–orbit coupling, which would split Hg 5d and Rb 4p."], "caution": "Some of these results are doubtful; see the notes after them.", "values": {"filled_shells": {"Rb 4p": {"electrons_per_atom": 5.9, "centre_eV": -12.5, "lower_mark_eV": -12.8, "upper_mark_eV": -12.2}, "K 3p": {"electrons_per_atom": 5.9, "centre_eV": -15.49, "lower_mark_eV": -15.7, "upper_mark_eV": -15.1}, "Hg 5d": {"electrons_per_atom": 10.0, "centre_eV": -7.55, "lower_mark_eV": -8.1, "upper_mark_eV": -7.1}, "O 2p": {"electrons_per_atom": 5.4, "centre_eV": -1.66, "lower_mark_eV": -1.8, "upper_mark_eV": -1.5}}, "states_at_the_fermi_level_per_eV_per_atom": 0.28, "mean_states_per_eV_per_atom_in_ranges_from_the_fermi_level": {"−1.5 to 0 eV": 0.25, "−0.3 to 0 eV": 0.37, "0 to 0.3 eV": 0.32, "0 to 1.5 eV": 0.46}, "shares_at_the_fermi_level_percent": {"O 2p": 3, "the rest": 97}, "states_at_the_fermi_level_per_eV_per_atom_of_its_element": {"Hg 5d": 0.002, "O 2p": 0.06}}, "structure": {"cell": {"a": 16.389, "b": 4.216, "c": 7.225, "beta": 93.7}, "sites": [["Rb", "4i", 0.4698, 0, 0.2395], ["K", "4i", 0.1502, 0, 0.1112], ["Hg", "4i", 0.21, 0, 0.6053], ["O", "2a", 0, 0, 0]], "relaxed_in": "r²SCAN", "starting_structure": "a calculated one from the Alexandria database"}, "ground_state": {"method": "r²SCAN", "program": "our DFT code", "energy_above_hull_meV_per_atom": 60, "magnetic_order": "none"}, "notes_on_the_results": {"notes": ["Within 1.5 eV of the Fermi level the density of states, per eV and atom and averaged over about 0.1 eV, is highest (0.98) at the lower end of that range. Unaveraged, it is under 0.002, as in a gap or a very light band, from about −1.40 to −1.05 eV.", "The rest of the states lies in shells that aren't named, such as most elements' outer s, or in no orbital, as between the atoms. At the Fermi level it is so large that the named shells are a poor description. Most metals' empty p shells aren't projected on, so their neighbours' counts and shares take in part of that weight."]}, "run_times": {"this_property": ["Our DFT code, r²SCAN single point with density of states (7 atoms, 405 k-points, 2,304-point k-mesh for the density of states): 97 s on 16 vCPUs (Intel Xeon)."]}}